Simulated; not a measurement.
{"formula": "CuSO4", "space_group": "P2_1/m", "property": "lattice thermal conductivity", "of": {"temperature_K": 600}, "method": {"name": "the phonons' Boltzmann equation with three-phonon, four-phonon and isotope scattering but none by spins, and wave-like tunnelling between branches, on forces from r²SCAN+rVV10", "program": "The DFT code, phono3py 4.13 and FourPhonon 1.3, with our own scripts for the force constants", "known_error": "In our tests near 300 K, some in PBEsol, crystals that were too anharmonic for this method or had imaginary modes came out at 0.3 to 4 times the measured value."}, "notes": ["The crystal is taken as perfectly ordered, and any mixing of its elements on one kind of site, as in a solid solution, would usually lower the conductivity, and greatly if their masses differ widely.", "The forces are those of the antiferromagnetic state that was calculated, at 0 K. Heat that the spins carry is left out, and so is their scattering of phonons. That scattering would lower the lattice's part, above all where the spins are disordered. In our test at 300 K, MnF₂, MnO and MnTe, and NiO and Fe₂O₃ with a U, came out at 0.7 to 1.4 times their measured conductivities, but Cr₂O₃ at 3.4 times.", "An element's sites are numbered in the order in which the structure lists them.", "Wavevectors q are in the reciprocal axes of the conventional cell.", "The remaining notes are on the crystal's structure and ground state.", "Without a U, the gap in r²SCAN+rVV10 of a compound with moments on an open d shell can be several times too narrow.", "r²SCAN+rVV10 can choose the wrong magnetic order, or give one to a crystal that really has none."], "caution": "Some of these results are doubtful; see the notes after them.", "structure": {"cell": {"a": 4.704, "b": 6.708, "c": 4.658, "beta": 86.74}, "sites": [["Cu", "2a", 0, 0, 0], ["S", "2e", 0.3633, 0.25, 0.1871], ["O", "2e", 0.225, 0.25, 0.8918], ["O", "2e", 0.6716, 0.25, 0.1614], ["O", "4f", 0.2462, 0.0636, 0.3181]], "relaxed_in": "r²SCAN+rVV10", "starting_structure": "a calculated one from the Open Quantum Materials Database"}, "values": {"conductivity_W_per_m_K": null}, "ground_state": {"method": "r²SCAN+rVV10", "program": "dft", "energy_above_hull_meV_per_atom": 103, "magnetic_order": "antiferromagnetic"}, "notes_on_the_results": {"notes": ["The conductivity isn't settled, since at 600 K the calculated widths of its phonons are on average 10.1% of their frequencies, and we trust this perturbation theory only up to 8%. Without four-phonon scattering, whose calculated rates are unsure once they are so high, the mean width would be 5.5%. The fitted force constants give no imaginary phonon.", "Much of the heat would pass by tunnelling between modes, which this method overestimates in a crystal of weakly bound layers, chains or molecules. The solution itself came to 1.01 W/(m K), as a mean over directions. That and the figures below may be far off, and count as no values. In our tests, crystals that were too anharmonic mostly came out at 0.4 to 0.9 times their measured conductivities, but CuI at 4 times. The force constants were fitted to the forces in 58 randomly displaced supercells, with Born charges found by perturbation theory with PBEsol+U, on the crystal as relaxed in that, with a U of 7 eV on Cu.", "By direction, the solution came to 1.28 W/(m K) along a, 1.19 along b and 0.57 along c, and its principal values are 0.53, 1.19 and 1.31. The lowest lies 10° from the normal to a and b. The lowest isn't settled, since much of it is tunnelling between modes, which this method overestimates across weakly bound layers or chains.", "The heat capacity is 2.93 MJ/(m³ K). In displacements as large as classical thermal motion's, the cubic forces are 21% of the harmonic ones. The strongest bonds set that figure, which says little of a loosely held atom. Over all the modes, most of which carry little heat, the phonons' widths are on average 10.1% of their frequencies, and would be 5.5% without four-phonon scattering. Four-phonon collisions make 32% of the scattering of those that carry the heat.", "Half of the heat is carried by phonons below 52 cm⁻¹, and nine tenths below 370, in a spectrum that reaches 1296 and whose widest gap runs from 655 to 856. Half is carried by free paths of over 2.8 nm, in modes that hold 1.6% of the heat capacity. Half is carried by phonons that are faster than 2.0 km/s, and half by those that live longer than 1.3 ps. These medians follow whichever modes still carry the heat, so more scattering can raise them.", "By frequency, in steps of 100 cm⁻¹ from zero, the shares of the heat are 72, 14, 2, 3, 1, 1 and 2%, with 5% above 700. By branch, counted from the lowest at each wavevector, the first 6 carry 25, 19, 21, 6, 2 and 4%, and the other 30 together 23%.", "These are the 8 modes with the largest shares of the heat on this mesh of 693 wavevectors, each with its number of equivalent wavevectors, its frequency, speed and lifetime, and their joint share: branch 3 at q = (1/9, 0, 0), ×2, 40 cm⁻¹, 4.9 km/s, 3.4 ps, 2.3%; branch 1 at q = (0, 0, 1/11), ×2, 11 cm⁻¹, 1.7 km/s, 35 ps, 2.2%; branch 3 at q = (1/9, 0, 1/11), ×2, 43 cm⁻¹, 4.5 km/s, 4.7 ps, 2.2%; branch 3 at q = (0, 0, 1/11), ×2, 21 cm⁻¹, 3.1 km/s, 9.8 ps, 2.1%; branch 1 at q = (0, 1/7, 1/11), ×4, 19 cm⁻¹, 2.1 km/s, 8.1 ps, 1.5%; branch 2 at q = (1/9, 1/7, 0), ×4, 27 cm⁻¹, 2.5 km/s, 4.9 ps, 1.4%; branch 2 at q = (0, 1/7, 1/11), ×4, 23 cm⁻¹, 2.5 km/s, 4.1 ps, 1.1%; branch 3 at q = (0, 1/7, 1/11), ×4, 32 cm⁻¹, 3.3 km/s, 2.3 ps, 1.1%. The modes nearest Γ also stand for the longer waves that the mesh misses, so their shares, and those of the lowest frequencies, depend on the mesh. The four-phonon rates are sampled at random, so the lifetime and share of a mode that is scattered mostly that way can be far off.", "It would be 45% higher without four-phonon scattering, the same with one isotope of each element, and the same by relaxation times, which treat every collision as resisting the flow. Tunnelling between modes gives 41% of it, or 0.41 W/(m K), which is left out of the shares of the heat above. Our own correction for the longest sound waves, which phono3py's mesh samples poorly, gives 6% of the conductivity. In grains of 100 nm, whose walls scatter every phonon, it is 0.97 W/(m K), or 96% as much. That includes 0.41 W/(m K) of tunnelling, which was calculated again with the walls' scattering added to the modes' widths. Of the heat in those grains, tunnelling aside, half is carried below 55 cm⁻¹ and nine tenths below 407, and the lowest three branches carry 63%. Tunnelling isn't calculated again for the mean values without four-phonon scattering and with one isotope of each element, but is held at 0.41 W/(m K).", "By the fitted force constants, the lowest optical mode at Γ is 78 cm⁻¹, with 89% of its kinetic energy on Cu; and the lowest mode of the waves that double the cell, at q = (0, 0, 1/2), is 41 cm⁻¹, moving the atoms mostly along b, with 50% of its kinetic energy on Cu, 34% on O (16% on O3 and 11% on O1) and 16% on S. A mode can be low because its atoms are heavy, so these shares needn't show which atom is held most loosely.", "At 600 K its phonons are strongly damped. Heat then also shifts their frequencies, which is left out, and can change the value by a third or more.", "A separate calculation of its harmonic spectrum, by frozen waves, found no imaginary mode at its own wavevectors.", "The remaining notes are on the crystal's structure and ground state.", "The crystal lies 103 meV per atom above another structure of this formula, a measured one (COD 9009830) in space group Pnma."]}, "run_times": {"this_property": ["Drawing of randomly displaced supercells: 2 s on 4 vCPUs (AMD EPYC).", "r²SCAN+rVV10 single point, 62 runs (spin-polarised): from 16 s (72 atoms, 2×2×2 k-mesh) to 2.5 min (120 atoms, 2×2×2 k-mesh) on 16 vCPUs, summing to 46 min.", "PBEsol+U single point, 4 runs (24 atoms, spin-polarised): from 8 s (16 k-points, light settings) to 13 s (36 k-points) on 4 vCPUs (Intel Xeon), summing to 43 s.", "PBEsol+U search for the lowest filling of the orbitals, 2 runs (24 atoms, spin-polarised, light settings): 8 s (12 k-points) and 17 s (18 k-points) on 4 vCPUs (Intel Xeon).", "PBEsol+U relaxation, 3 runs (24 atoms, spin-polarised): from 5 s (36 k-points, 2 steps) to 21 s (120 k-points, 2 steps) on 16 vCPUs, summing to 38 s.", "PBEsol+U single point with band energies, 2 runs (24 atoms, 120 k-points, spin-polarised): 17 s (bands at 77 k-points) and 21 s (bands at 30 k-points) on 16 vCPUs.", "PBEsol+U DFPT permittivity and Born charges with their ground state (24 atoms, 48 k-points, further k-points of its own for the field's response, spin-polarised): 54 s on 16 vCPUs (Intel Xeon).", "phono3py and FourPhonon, phonon Boltzmann transport with three-phonon scattering and randomly sampled four-phonon processes, after a fit of force constants to given forces (12 atoms, 693 three-phonon q-points): 4.0 min on 16 vCPUs (AMD EPYC).", "Together these used 14 vCPU-hours."]}}